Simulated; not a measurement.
{"formula": "RbTlPbF4", "space_group": "I4mm", "property": "refractive index and optical absorption", "method": {"name": "r²SCAN by independent particles, moved to HSE06's gap, without excitons, local fields, phonons or spin–orbit coupling", "program": "dft", "known_error": "In our tests on 54 crystals with direct gaps over 1.2 eV, it missed the refractive index measured below the gap by 3% on average, while Abbe numbers were about a quarter too high, and absorption near the edge was often only half the measured."}, "notes": ["The onsets share the error of HSE06's gap. In our tests on ten halides of Tl or Pb, HSE06 without spin–orbit coupling missed the measured gap by 0.3 eV on average, either way.", "In our tests on five halides of Tl or Pb, HSE06's gap with the coupling was 0.4 to 1.0 eV narrower than the measured one.", "Coordinates of k are in the reciprocal axes of the conventional cell.", "The remaining notes are on the crystal's structure and ground state.", "Without spin–orbit coupling, the gap in r²SCAN of a halide of Tl or Pb is typically about 10% too narrow.", "With spin–orbit coupling a gap in r²SCAN is usually too narrow, so it needn't be nearer the real one than the gap without."], "caution": "Some of these results are doubtful; see the notes after them.", "values": {"refractive_index_at_long_wavelengths": 1.81, "electronic_permittivity": 3.26, "refractive_index_at_589_nm": 1.86, "birefringence_at_long_wavelengths": 0.003, "birefringence_at_589_nm": 0.002, "abbe_number": 21, "onset_of_direct_absorption_at_1_per_μm_eV": 4.46, "onset_above_band_gap_eV": 0.04, "onset_of_direct_absorption_at_10_per_μm_eV": 4.49, "direct_absorption_at_589_nm_per_μm": 0, "efficiency_of_an_ideal_solar_cell_0.5_μm_thick_by_direct_absorption_percent": 0.0}, "structure": {"cell": {"a": 4.044, "c": 17.61}, "sites": [["Rb", "2a", 0, 0, 0], ["Tl", "2a", 0, 0, 0.3305], ["Pb", "2a", 0, 0, 0.6814], ["F", "2a", 0, 0, 0.4581], ["F", "2a", 0, 0, 0.8381], ["F", "4b", 0, 0.5, 0.1189]], "relaxed_in": "r²SCAN", "starting_structure": "a calculated one from the Alexandria database"}, "ground_state": {"method": "r²SCAN", "program": "dft", "energy_above_hull_meV_per_atom": 69, "magnetic_order": "none"}, "notes_on_the_results": {"notes": ["Every transition is moved up by 0.65 eV, which makes the least direct gap 4.46 eV, as in HSE06. The band gap in HSE06 is 4.42 eV, and without phonons nothing is absorbed between the two.", "The transition across r²SCAN's least direct gap, at a point near k = (0.43, 0, 1), is allowed: its Kane energy 2|p|²/m is 2.21 eV, as a mean over polarisations (2.9 across c and 0.76 along c).", "Up to 11 eV, the mean ε₂, smoothed by 0.1 eV, has peaks of 5.3 at 5.4 eV, 3.0 at 7.2 eV, 2.9 at 8.2 eV and 2.4 at 9.3 eV.", "Spin–orbit coupling, which is left out, narrows the least direct gap by 0.22 eV, and may move the onsets by as much."]}, "run_times": {"this_property": ["HSE06 single point with band energies (7 atoms, 75 k-points, bands at 5 k-points): 14 s on 16 vCPUs (Intel Xeon).", "r²SCAN single point with independent-particle optics (7 atoms, 147 k-points, 61 bands, k·p interpolation between the k-points): 35 s on 4 vCPUs (Intel Xeon).", "r²SCAN single point with independent-particle optics (7 atoms, 147 k-points, 1 k-point for the optics, 16 empty bands): 17 s on 4 vCPUs (Intel Xeon).", "Together these used 7.2 vCPU-minutes."]}}